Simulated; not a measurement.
{"formula": "Er5Sb3", "space_group": "Pnma", "property": "Mössbauer parameters", "of": {"nucleus": "121Sb"}, "method": {"name": "r²SCAN+rVV10", "program": "our DFT code", "known_error": "In our tests its isomer shifts missed 16 measured ones by 0.5 mm/s on average, and its quadrupole couplings missed 83 measured ones of various elements, three of them Sb's, by 10% in the median."}, "notes": ["The parameters are for atoms at rest. Velocities are for the γ ray of 37.13 keV. The coupling is eQVzz, for the ground level's tabulated quadrupole moment Q of −543 mb (Stone, IAEA, INDC(NDS)-0833, 2021). A site's number counts its element's sites in the structure's order.", "The isomer shift is against InSb, from the density at the nucleus by a straight line that is fitted to the measured shifts of 16 sites. In our tests that line put InSb itself at +0.47 mm/s, and not at zero. How well it ranks similar crystals hasn't been tested. Any hyperfine field from the 4f moments of Er is left out.", "Spin–orbit coupling is left out, which can move the gradients at and beside Sb. In our tests it moved some heavy elements' by next to nothing, and Bi's in Bi₂Se₃ by over half.", "The remaining notes are on the crystal's structure and ground state.", "Er is calculated as trivalent, with its 4f electrons held in the core, so their moment and levels are left out. Its PAW file is pslibrary's, regenerated with an added f projector that was set by agreement with VASP.", "The ground state's values with spin–orbit coupling are our DFT code's without it, plus the changes that VASP finds in r²SCAN, since our DFT code can't add it with our PAW files that hold 4f electrons in the core."], "structure": {"cell": {"a": 11.67, "b": 9.129, "c": 8.001}, "sites": [["Er", "4c", 0.0046, 0.25, 0.0242], ["Er", "4c", 0.2273, 0.25, 0.3276], ["Er", "4c", 0.2911, 0.25, 0.8432], ["Er", "8d", 0.0662, 0.0591, 0.691], ["Sb", "4c", 0.4754, 0.25, 0.096], ["Sb", "8d", 0.1743, 0.5087, 0.0633]], "relaxed_in": "r²SCAN+rVV10", "starting_structure": "a measured one from the Crystallography Open Database"}, "values": {"sites": {"Sb1": {"isomer_shift_mm_per_s": 1.8, "quadrupole_coupling_mm_per_s": -2.99, "Vzz_1e21_V_per_m2": 6.81, "asymmetry": 0.32, "Vzz_axis": "at 83° to its shortest bond (to Er)"}, "Sb2": {"isomer_shift_mm_per_s": 1.85, "quadrupole_coupling_mm_per_s": -2.01, "Vzz_1e21_V_per_m2": 4.59, "asymmetry": 0.78, "Vzz_axis": "at 88° to its shortest bond (to Er)"}}, "mean_isomer_shift_mm_per_s": 1.83}, "ground_state": {"method": "r²SCAN+rVV10", "program": "our DFT code", "energy_above_hull_meV_per_atom": 0, "magnetic_order_without_4f_moments": "none"}, "notes_on_the_results": {"notes": ["By Löwdin's projections, Sb1's valence shell holds 1.44 s and 3.83 p electrons, of which the p orbital along the axis of Vzz holds 1.26 electrons, and the two across it 1.29 each on average; Sb2's valence shell holds 1.48 s and 3.83 p electrons, of which the p orbital along the axis of Vzz holds 1.27 electrons, and the two across it 1.28 each on average. These counts move charge from anions to cations, so they compare only between sites with like neighbours, and to about 0.03 electron. In our tests an imbalance of under 0.2 electron followed the gradient poorly. In a few test crystals an s electron was worth about −19 mm/s of shift, and a p electron +1."]}, "run_times": {"this_property": ["Our DFT code, r²SCAN+rVV10 single point with electric field gradients, 2 runs (32 atoms): 61 s (72 k-points) and 62 s (120 k-points) on 16 vCPUs (Intel Xeon).", "Our DFT code, r²SCAN+rVV10 single point (32 atoms, 120 k-points): 2.2 min on 16 vCPUs (Intel Xeon).", "Together these used 68 vCPU-minutes."]}}